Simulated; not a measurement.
{"formula": "Na2CO3", "space_group": "C2/m", "property": "relaxed structure and formation energy", "method": {"name": "r²SCAN", "program": "dft", "known_error": "On oxides and halides in our tests, it missed measured formation enthalpies by 0.07 eV per atom and volumes by 1% on average. Its competing phases and elements may have used any of our builds. Put on one zero, their energies agreed within 0.13 meV per atom in nine of ten, but about one magnetic run in fifty ended in another state."}, "notes": ["The hull is built from a list of measured and predicted phases of these elements, in the same method. Most of those were relaxed by a learned potential and then loosely by DFT, which in a few left the potential's cell as it was.", "A label such as Na1 counts that element's sites, in the structure's order.", "The formation energy is relative to bcc Na, graphite and O₂ molecules.", "The gap in r²SCAN is typically 20 to 30% too narrow, by our tests."], "caution": "Some of these results are doubtful; see the notes after them.", "values": {"formation_energy_eV_per_atom": -1.875, "energy_above_hull_meV_per_atom": 0, "cohesive_energy_eV_per_atom": 4.92, "band_gap_eV": 4.84, "gap_is_direct": false, "least_direct_gap_eV": 4.89, "density_g_per_cm3": 2.61, "volume_Å3_per_atom": 11.23, "magnetic_order": "none", "dimensions_of_bonding": 3, "is_polar": false, "nearest_neighbours_Å": {"C–O": 1.29, "Na–O": 2.28}, "neighbours": {"Na1": "6 O (2 at 2.32 and 4 at 2.33 Å) [NaO₆ octahedron, angles 82 to 98°]", "Na2": "6 O (4 at 2.28 and 2 at 2.39 Å) [NaO₆ octahedron, angles 83 to 97°]", "Na3": "9 O at 2.53 to 2.83 Å", "C": "3 O at 1.29 Å", "O1": "1 C at 1.29 Å and 5 Na at 2.32 to 2.70 Å", "O2": "1 C at 1.29 Å and 5 Na at 2.28 to 2.83 Å"}, "shortest_distances_of_other_pairs_Å": {"Na–C": 2.91, "Na–Na": 2.97}, "lowest_mixture_of_other_formulas": [{"formula": "Na2C2O5", "space_group": "P-1", "share_of_atoms": 0.5, "formation_energy_eV_per_atom": -1.72, "structure_is_from": "our own calculations"}, {"formula": "Na4CO4", "space_group": "C2", "share_of_atoms": 0.5, "formation_energy_eV_per_atom": -1.563, "structure_is_from": "the Materials Project"}], "energy_above_that_mixture_meV_per_atom": -234}, "measured": ["The measured enthalpy of formation is −1.953 eV per atom, at 298 K, taken here to be of the form with space group C2/m (quoted on the web site sci.rmutp.ac.th).", "The measured bulk modulus is 41 ± 2 GPa, in the incommensurately modulated phase, at room temperature, by x-ray diffraction under pressure, on a single crystal (Chrappan Soldavini et al., Acta Crystallographica Section B: Structural Science, Crystal Engineering and Materials, 2026).", "The measured heat capacity is 18.72 J/(K·mol of atoms), at 298 K (quoted by the CRC Handbook of Chemistry and Physics, 2000).", "The measured standard entropy is 22.5 J/(K·mol of atoms), at 298 K (quoted by the CRC Handbook of Chemistry and Physics, 2000).", "A measured enthalpy of formation is usually for about 298 K, and from the elements in their standard states. It includes zero-point motion and the heat that the compound and its elements take up from 0 K, which a calculated formation energy leaves out.", "Measured: cohesive energy 2809.5 kJ/mol (enthalpy of atomisation at 298 K).", "Measured: cohesive energy 2809.5 kJ/mol (298 K).", "Measured: density 2.5 g/cm³ (powder, 298 K, approximate value).", "Measured: density 2.533 g/cm³ (monoclinic, 293 K).", "Measured: density 2.54 g/cm³ (natrite).", "Measured: formation enthalpy -1130.7 kJ/mol, or -1.9531 eV/atom (298.15 K).", "Measured: formation enthalpy -1131 kJ/mol, or -1.954 eV/atom (298 K).", "Measured: volume 11.52 Å³/atom (diffraction).", "Measured: volume 11.56 Å³/atom (295 K, diffraction)."], "structure": {"cell": {"a": 8.813, "b": 5.276, "c": 5.949, "beta": 103.11}, "sites": [["Na", "2a", 0, 0, 0], ["Na", "2c", 0, 0, 0.5], ["Na", "4i", 0.3312, 0, 0.2603], ["C", "4i", 0.3361, 0, 0.7504], ["O", "4i", 0.2125, 0, 0.8312], ["O", "8j", 0.1017, 0.2892, 0.2914]], "relaxed_in": "r²SCAN", "before_relaxation": {"source": "a calculated one from the Materials Project", "space_group": "C2/m", "cell": {"a": 8.785, "b": 5.264, "c": 5.922, "beta": 103.2}, "sites": [["Na", "2a", 0, 0, 0], ["Na", "2c", 0, 0, 0.5], ["Na", "4i", 0.3309, 0, 0.2592], ["C", "4i", 0.336, 0, 0.7507], ["O", "4i", 0.2118, 0, 0.8326], ["O", "8j", 0.1015, 0.2881, 0.2918]]}}, "notes_on_the_results": {"notes": ["A learned potential took the relaxation's first steps, and DFT finished it. Its relaxation looked for no distortion of lower symmetry, except any that an order of spins or orbitals brings. A separate calculation of its harmonic phonons, in the same method, gave an imaginary mode. That may mean that the crystal would distort at 0 K. These values are for the structure as given.", "Through its 6 O, Na1 shares faces with 4 Na, edges with 4 Na, and corners with 4 Na (Na–O–Na 157°) and 6 C. Through its 6 O, Na2 shares faces with 6 Na, edges with 2 Na, and corners with 2 Na (Na–O–Na 154°) and 6 C. Through its 9 O, Na3 shares faces with 4 Na, edges with 7 Na and 4 C, and corners with 9 Na and 1 C. Through its 3 O, C shares edges with 4 Na, and corners with 7 Na.", "Another structure of this formula, one built by analogy with a form of K₂CO₃, in space group P2_1/c, lies 2 meV per atom below the crystal, which counts as a tie, and has nearly the same volume.", "The relaxed crystal is itself among the listed phases, one from the Materials Project, and the Materials Project or the COD lists a sample in its space group.", "No moments survive from a start with parallel spins.", "The band gap is indirect, from the zone-boundary point k = (0, 0, 0.5) to Γ. The least direct gap lies at Γ. Here k is in the reciprocal axes of the conventional cell."]}, "run_times": {"relaxation_and_ground_state": ["r²SCAN single point, 2 runs (12 atoms): 8 s (72 k-points, spin-polarised) and 13 s (320 k-points) on 4 vCPUs (AMD EPYC).", "r²SCAN relaxation (12 atoms, 72 k-points, 5 steps): 9 s on 4 vCPUs (AMD EPYC).", "r²SCAN single point with band energies, 2 runs (12 atoms, 72 k-points): 7 s (bands at 10 k-points) and 13 s (bands at 115 k-points) on 4 vCPUs (AMD EPYC).", "Together these used 3.3 vCPU-minutes."]}}